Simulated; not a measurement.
{"formula": "Ba2SrO3", "space_group": "Immm", "property": "electronic permittivity and Born charges", "method": {"name": "HSE06 perturbation theory, with the ions held, on the structure from r²SCAN", "program": "dft", "known_error": "In our tests of HSE06 on 19 crystals without moments, the electronic permittivity was typically 2% from the measured one, and at worst 35% too low."}, "notes": ["The indices and the reflectance, at normal incidence, hold well below the gap and above the vibrations, and the polarisability is by Clausius and Mossotti's relation. A single permittivity is a mean over directions, and the single index and the reflectance follow from the mean electronic permittivity. The principal indices are listed lowest first, and the birefringence is their spread.", "Tensors have x along a and y in the plane of a and b, and a Born tensor is that of the atom at its site's listed position, with a row for each direction of the field. An element's sites are numbered in the structure's order.", "The structure's stability wasn't tested in HSE06.", "The remaining notes are on the crystal's structure and ground state.", "The gap in r²SCAN is typically 20 to 30% too narrow, by our tests."], "values": {"electronic_permittivity": 3.6, "refractive_index": 1.9, "principal_refractive_indices": [1.893, 1.894, 1.904], "birefringence": 0.011, "reflectance_below_the_gap": 0.096, "electronic_polarisability_Å3_per_formula_unit": 13.2, "electronic_permittivity_tensor": [[3.58, 0, 0], [0, 3.62, 0], [0, 0, 3.59]], "born_charges_e": [{"site": "Ba", "mean": 2.68, "tensor": [[2.6, 0, 0], [0, 2.76, 0], [0, 0, 2.68]]}, {"site": "Sr", "mean": 2.4, "tensor": [[2.49, 0, 0], [0, 2.31, 0], [0, 0, 2.4]]}, {"site": "O1", "mean": -2.58, "tensor": [[-2.76, 0, 0], [0, -2.2, 0], [0, 0, -2.77]]}, {"site": "O2", "mean": -2.6, "tensor": [[-2.47, 0, 0], [0, -2.82, 0], [0, 0, -2.5]]}]}, "structure": {"cell": {"a": 3.813, "b": 5.417, "c": 11.556}, "sites": [["Ba", "4i", 0, 0, 0.3346], ["Sr", "2a", 0, 0, 0], ["O", "2d", 0.5, 0, 0.5], ["O", "4j", 0.5, 0, 0.154]], "relaxed_in": "r²SCAN", "starting_structure": "a calculated one from the Alexandria database"}, "ground_state": {"method": "r²SCAN", "program": "dft", "energy_above_hull_meV_per_atom": 21, "magnetic_order": "none"}, "run_times": {"this_property": ["HSE06 single point (6 atoms, 48 k-points): 6 s on 16 vCPUs (AMD EPYC).", "HSE06 DFPT permittivity and Born charges with their ground state (6 atoms, 48 k-points, 320-point k-mesh for the field's response in a reduced basis, 4×4×4 k-mesh for the exact exchange in that response): 15 min on 32 vCPUs (AMD EPYC).", "Together these used 7.8 vCPU-hours."]}}